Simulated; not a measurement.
{"material": "amorphous Sn₇₀Mg₃₀ oxide", "nominal_atomic_percent": {"Mg": 11.11, "O": 62.96, "Sn": 25.93}, "how_its_cells_were_made": "The learned potential PET-MAD-S 1.6 cooled 6 melts of about 100 atoms (starting temperature 3300 to 3800 K) at 72 to 84 K/ps, with its pressure corrected to DFT's, to 45% of their starting temperature, and then to 300 K in a few ps. VASP, in r²SCAN+rVV10 without spin, then relaxed each glass's atoms and volume at 0 K. Springs kept the hot anions from pairing. So fast a quench leaves more disorder than a real glass has, and the composition may really crystallise or unmix.", "cell": "Number 5 of 6. One cell's values scatter about the glass's.", "atoms_in_the_cell": {"Mg": 11, "O": 63, "Sn": 26}, "structure": {"method": "A learned potential's quench, last relaxed in r²SCAN+rVV10 by our DFT code.", "cubic_cell_side_angstrom": 10.78, "positions_angstrom": {"Mg": [[4.09, 1.83, 2.36], [9.87, 10.66, 1.46], [4.01, 9.46, 0.97], [7.47, 6.13, 8.69], [9.73, 1.38, 5.01], [6.73, 2.06, 5.25], [5.36, 7.37, 3.12], [0.81, 7.49, 1.22], [1.05, 5.0, 9.69], [1.87, 2.54, 4.51], [4.41, 5.86, 7.93]], "O": [[3.51, 6.39, 3.3], [1.69, 7.68, 6.84], [5.11, 9.48, 2.97], [2.28, 2.98, 1.18], [2.42, 2.79, 6.36], [9.72, 9.93, 10.43], [0.77, 9.43, 8.39], [6.23, 6.28, 7.28], [3.8, 3.52, 3.58], [2.74, 6.03, 9.14], [0.25, 5.01, 7.74], [4.47, 4.86, 1.03], [5.15, 10.04, 10.17], [5.26, 3.05, 6.08], [7.42, 4.23, 9.09], [5.52, 6.09, 9.79], [1.85, 3.15, 9.06], [7.15, 3.63, 0.73], [6.11, 6.25, 4.52], [9.01, 1.84, 0.97], [1.09, 5.9, 5.05], [3.1, 0.39, 1.26], [2.35, 8.99, 4.31], [9.08, 10.06, 7.98], [0.69, 1.16, 10.67], [1.96, 5.86, 0.91], [7.54, 8.76, 4.86], [6.31, 9.34, 7.43], [0.63, 9.33, 1.85], [5.88, 0.3, 4.9], [5.08, 7.72, 1.14], [3.07, 0.89, 3.85], [7.49, 1.27, 9.53], [10.7, 3.16, 5.35], [6.07, 1.35, 2.12], [3.18, 10.34, 6.51], [4.55, 8.22, 5.36], [0.59, 0.22, 4.78], [9.8, 2.35, 8.61], [10.39, 6.71, 2.74], [10.41, 8.45, 5.52], [0.29, 7.23, 9.91], [0.27, 1.28, 2.62], [0.56, 0.91, 7.25], [1.15, 3.96, 3.09], [4.75, 2.23, 10.74], [3.76, 5.56, 6.05], [10.34, 4.1, 10.78], [9.08, 7.1, 7.76], [9.41, 3.78, 2.69], [7.98, 7.52, 10.04], [5.47, 1.0, 7.71], [7.21, 10.06, 1.14], [6.65, 3.57, 3.95], [9.15, 6.09, 5.08], [7.45, 7.42, 2.53], [8.97, 9.72, 3.0], [3.18, 0.84, 8.75], [8.15, 1.31, 3.75], [8.21, 1.45, 6.34], [4.52, 3.95, 8.61], [2.69, 8.27, 0.09], [3.9, 8.21, 8.38]], "Sn": [[1.1, 9.82, 6.28], [5.1, 4.58, 4.83], [9.14, 7.9, 3.83], [6.19, 0.77, 0.16], [2.61, 1.73, 10.43], [9.57, 8.41, 9.17], [7.68, 2.78, 2.46], [6.38, 7.69, 6.02], [7.0, 8.12, 0.78], [3.98, 2.43, 7.51], [10.51, 0.46, 9.03], [10.58, 6.6, 6.51], [2.79, 7.04, 5.1], [1.56, 10.55, 3.0], [0.64, 3.04, 7.34], [8.68, 3.08, 10.09], [5.64, 4.09, 10.25], [4.14, 10.11, 4.72], [3.82, 6.54, 0.05], [2.0, 7.92, 8.94], [2.85, 4.72, 2.28], [7.4, 0.3, 7.63], [0.14, 2.85, 1.46], [10.4, 4.96, 3.94], [7.05, 10.37, 3.35], [4.47, 10.06, 8.19]]}}, "density": {"method": "The volume that VASP's r²SCAN+rVV10 gave after the learned potential's quench.", "known_error": "It was 4% from the measured density (root mean square) in 45 oxide glasses and dense films.", "g_per_cm3": 5.78}, "thermal_conductivity": {"method": "Calculated by the harmonic theory of Allen and Feldman, in r²SCAN+rVV10 without spin, by our plane-wave PAW DFT code. That relaxed the cell's atoms again at its volume, to 0.003 eV/Å, and found its force constants by perturbation theory, at 500 eV and Γ. They were interpolated to 4×4×4 wavevectors, with the long-ranged forces of the Born charges. A mode's diffusivity sums its couplings to the others by the heat flux, and we gave that sum's delta function a Gaussian's standard deviation of 1.1 meV, which is four spacings of the lower half of the modes. The modes have Bose–Einstein statistics, and the structure is frozen at every temperature. Anharmonicity, the long free paths of sound waves, any electrons' heat and a film's interfaces are left out.", "known_error": "It usually reads low, and it failed its check on films. For about 55 bulk oxide glasses at room temperature, it gave a median 0.8 of the measured value, and 0.65 to 1.1 for eight in ten. About a quarter of those were measured as diffusivities, which we multiplied by our own heat capacities. For 19 oxide and nitride films the median was 0.8 too, but that range was 0.5 to 1.6, and it predicted the changes between one laboratory's films no better than assuming none. In–Zn and In–Ga–Zn oxides read 0.45 to 0.75, and no oxide of Hf or Zr could be checked. Other temperatures are nearly unchecked, and the cold values can be much lower still, as Si₃N₄'s was at 100 K.", "at_300_k_w_per_m_k": 0.83, "along_x_y_and_z_at_300_k_w_per_m_k": [0.835, 0.811, 0.843], "by_temperature_w_per_m_k": {"100 K": 0.426, "150 K": 0.585, "200 K": 0.697, "250 K": 0.775, "300 K": 0.83, "400 K": 0.896, "500 K": 0.933, "600 K": 0.955}}, "dielectric_response": {"method": "Perturbation theory in r²SCAN+rVV10 by our DFT code, on a shifted 2×2×2 mesh, with the ions' part from the harmonic modes at Γ. One soft mode can dominate that part in a cell.", "known_error": "These weren't themselves checked against measurements. In 356 oxide cells both constants were a median 2% above those of a method in VASP, whose static constant erred by about 25% against measured oxides. That one was 1.6 to 1.8 times too high for five of nine films with much La or Zr, and only 0.4 to 0.6 of the four highest measured constants, those of Nb₂O₅, SrTa₂O₆, LaLuO₃ and a bismuth borate.", "electronic_dielectric_constant": 3.87, "static_dielectric_constant": 14.4, "mean_born_charges_e": {"Mg": 2.15, "O": -2.01, "Sn": 3.97}}, "run_times": ["r²SCAN+rVV10 relaxation, perturbation theory with a field and Allen–Feldman sums in our DFT code (100 atoms): 587 s on 16 vCPUs (AMD EPYC)."]}